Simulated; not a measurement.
{"formula": "YAlTeO6", "space_group": "P-31c", "property": "quasiparticle band gap", "method": {"name": "G₀W₀ from r²SCAN, without phonons or spin–orbit coupling, but for the values that name the coupling", "program": "dft", "known_error": "In our tests on 25 oxides such as SnO₂, CaO and LaAlO₃, G₀W₀ from r²SCAN missed 12 measured band gaps by 0.4 eV on average, either way, and lay 0.3 above 13 edges of absorption."}, "notes": ["For the gap with spin–orbit coupling, each band edge is moved as the coupling moves it in r²SCAN.", "Excitons absorb light below this gap: by some tens of meV in a covalent semiconductor, by up to several tenths of an eV in an oxide, and by 1 to 4 eV where molecular ions or separate groups, such as NO₂⁻ or VO₄³⁻, hold them.", "The DFT code gives the quasiparticle levels, and our own scripts extrapolate them in plane waves and k-points and interpolate them onto a denser mesh of k-points.", "Coordinates of k are in the reciprocal axes of the conventional cell."], "caution": "Some of these results are doubtful; see the notes after them.", "structure": {"cell": {"a": 5.017, "c": 9.79}, "sites": [["Y", "2b", 0, 0, 0], ["Al", "2c", "1/3", "2/3", 0.25], ["Te", "2d", "2/3", "1/3", 0.25], ["O", "12i", 0.002, 0.3666, 0.1421]], "relaxed_in": "r²SCAN", "starting_structure": "a calculated one from the Alexandria database"}, "values": {"band_gap_eV": 6.6, "gap_type": "indirect", "valence_top_at": "near k = (0.29, 0.08, 0)", "conduction_bottom_at": "Γ", "least_direct_gap_eV": 6.71, "least_direct_gap_at": "Γ", "numerical_error_eV": 0.06, "quasiparticle_weight_at_valence_top": 0.79, "quasiparticle_weight_at_conduction_bottom": 0.83, "gap_between_the_same_states_in_r²SCAN_eV": 4.49, "gap_between_the_same_states_with_bare_exchange_eV": 14.5, "band_gap_with_spin_orbit_eV": 6.6, "valence_top_with_spin_orbit_at": "near k = (0.2, 0.2, 0.05)", "least_direct_gap_with_spin_orbit_eV": 6.71}, "ground_state": {"method": "r²SCAN", "program": "dft", "energy_above_hull_meV_per_atom": 0, "band_gap_eV": 4.48, "band_gap_with_spin_orbit_eV": 4.49, "magnetic_order": "none"}, "notes_on_the_results": {"notes": ["Those differ slightly, which adds to the error of any difference between the runs, and can by itself fail a check.", "On 32 k-points, with the screening and the empty bands cut off at 100 eV, G₀W₀'s gap is an unconverged 6.43 eV. Extrapolating the mesh, from 12 and 32 points, changes that by 0.00 eV. Extrapolating the basis, by runs with harder PAW files and cutoffs of up to 260 eV on a coarser mesh, and by a remainder that is fitted to higher cutoffs in small cells, changes it by +0.17 eV. An edge lies between the mesh's points, where the correction is interpolated. The numerical error is about ±0.06 eV, mostly from the basis.", "Spin–orbit coupling changes r²SCAN's gap by under 0.02 eV."]}, "run_times": {"this_property": ["G₀W₀@r²SCAN quasiparticle energies with their ground state, 2 runs (18 atoms, 551 bands, 100 eV screening cutoff): 12 s (4 k-points) and 21 s (12 k-points) on 4 vCPUs (AMD EPYC).", "G₀W₀@r²SCAN quasiparticle energies with their ground state (18 atoms, 32 k-points, 551 bands, 100 eV screening cutoff): 15 s on 16 vCPUs (AMD EPYC).", "G₀W₀@r²SCAN quasiparticle energies with their ground state, 2 runs (18 atoms, 4 k-points): 2.0 min (595 bands, 105 eV screening cutoff) and 4.3 min (1,101 bands, 165 eV screening cutoff) on 4 vCPUs (Intel Xeon).", "G₀W₀@r²SCAN quasiparticle energies with their ground state (18 atoms, 4 k-points, 2,106 bands, 260 eV screening cutoff): 4.0 min on 16 vCPUs (AMD EPYC).", "r²SCAN single point with band energies, 2 runs (18 atoms, 48 k-points): 5 s (bands at 4 k-points) and 5 s (bands at 2 k-points) on 4 vCPUs.", "r²SCAN+SOC single point with band energies (18 atoms, 48 k-points, with a search for the band edges over many further k-points): 8 s on 16 vCPUs (AMD EPYC).", "Together these used 97 vCPU-minutes."]}}